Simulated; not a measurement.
{"formula": "La2CuO4", "space_group": "I4/mmm", "property": "band gap and magnetic moments under pressure", "method": {"name": "r²SCAN, from cells of slightly less and more volume with the shape and atoms relaxed, at 0 K", "program": "dft", "known_error": "In our tests of r²SCAN on nine mostly stiff crystals without moments, the gap's dE/d ln V was on average 1.0 eV from the measured one and its dE/dP 7 meV per GPa, though a soft crystal's error per GPa can be many times that, and those tests say nothing of a magnet's slopes."}, "notes": ["The remaining notes are on the crystal's structure and ground state.", "r²SCAN can choose the wrong magnetic order, or give one to a crystal that really has none."], "caution": "Some of these results are doubtful; see the notes after them.", "structure": {"cell": {"a": 3.991, "c": 12.625}, "sites": [["La", "4e", 0, 0, 0.3515], ["Cu", "2a", 0, 0, 0], ["O", "4c", 0, 0.5, 0], ["O", "4d", 0, 0.5, 0.25]], "relaxed_in": "r²SCAN", "starting_structure": "a calculated one from the Materials Project"}, "values": {"gap_slope_with_pressure_meV_per_GPa": 4.0, "gap_slope_with_log_volume_eV": -0.55, "least_direct_gap_slope_with_log_volume_eV": -0.05, "log_moment_slope_with_log_volume": 0.12, "hydrostatic_bulk_modulus_GPa": 138}, "measured": ["Measured on La2CuO4 (orthorhombic, Cmce): bulk modulus 135 GPa (powder, neutron diffraction).", "Measured on La2CuO4 (orthorhombic, Cmce): bulk modulus 150 GPa (powder, energy-dispersive synchrotron X-ray diffraction)."], "ground_state": {"method": "r²SCAN", "program": "dft", "energy_above_hull_meV_per_atom": 0, "band_gap_eV": 0.22, "magnetic_order": "antiferromagnetic"}, "notes_on_the_results": {"notes": ["With 1% less and more volume (steps of 0.01 in ln V), and the shape and atoms relaxed, in the same magnetic order, the pressure changes by +1.41 and −1.34 GPa, which is a bulk modulus of 138 GPa. Each 1% of volume changes a by 0.28% and c by 0.44%.", "The r²SCAN gap changes by +5 meV when squeezed and by −6 meV when stretched, so dE/d ln V is −0.55 eV and dE/dP is 4.0 meV per GPa.", "The least direct gap changes by 0 meV when squeezed and by −1 meV when stretched, so its dE/d ln V is −0.05 eV and its dE/dP is 0.4 meV per GPa.", "The integral of the spin density's size, which is 0.10 μB per atom, changes by −0.12% when squeezed and by +0.11% when stretched, so d ln m/d ln V is 0.12.", "A slope of under 1 eV in the volume is within the method's error, so even its sign is unsure.", "The remaining notes are on the crystal's structure and ground state.", "Without a U, the gap in r²SCAN of a compound with moments on an open d shell can be several times too narrow."]}, "run_times": {"this_property": ["r²SCAN relaxation in a fixed cell, 6 runs (14 atoms, 200 k-points, spin-polarised): from 32 s (1 step) to 92 s (3 steps) on 16 vCPUs (Intel Xeon), summing to 5.2 min.", "r²SCAN single point with band energies, 3 runs (14 atoms, 200 k-points, bands at 129 k-points, spin-polarised): 28 to 41 s each on 16 vCPUs (Intel Xeon), summing to 1.7 min.", "Together these used 1.8 vCPU-hours."]}}